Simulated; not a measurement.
{"formula": "BiBS3O12", "space_group": "C2/c", "property": "refractive index and optical absorption", "method": {"name": "r²SCAN by independent particles, moved to HSE06's gap, without excitons, local fields, phonons or spin–orbit coupling", "program": "dft", "known_error": "In our tests on 54 crystals with direct gaps over 1.2 eV, it missed the refractive index measured below the gap by 3% on average, while Abbe numbers were about a quarter too high, and absorption near the edge was often only half the measured."}, "notes": ["If p, d or f levels of Bi form a band edge, spin–orbit coupling mixes them, which can brighten a weak or forbidden transition, though not one that parity forbids, and can shrink the spread between polarisations.", "The onsets share the error of HSE06's gap. In our tests on 56 compounds of Tl, Pb or Bi, HSE06 without spin–orbit coupling missed the measured gap by 0.5 eV on average, and was usually too wide.", "Coordinates of k are in the reciprocal axes of the conventional cell.", "The remaining notes are on the crystal's structure and ground state.", "With spin–orbit coupling a gap in r²SCAN is usually too narrow, so it needn't be nearer the real one than the gap without."], "caution": "Some of these results are doubtful; see the notes after them.", "values": {"refractive_index_at_long_wavelengths": 1.69, "electronic_permittivity": 2.84, "refractive_index_at_589_nm": 1.7, "refractive_index_at_589_nm_by_polarisation": {"along b": 1.69, "nearly perpendicular to the bc plane": 1.7, "at 3° from c": 1.72}, "birefringence_at_long_wavelengths": 0.029, "birefringence_at_589_nm": 0.03, "abbe_number": 55, "onset_of_direct_absorption_at_1_per_μm_eV": 6.18, "onset_above_band_gap_eV": 0.01, "onset_of_direct_absorption_at_10_per_μm_eV": 6.31, "direct_absorption_at_589_nm_per_μm": 0, "efficiency_of_an_ideal_solar_cell_0.5_μm_thick_by_direct_absorption_percent": 0.0}, "structure": {"cell": {"a": 13.614, "b": 11.55, "c": 11.179, "beta": 93.21}, "sites": [["Bi", "8f", 0.1842, 0.0541, 0.1556], ["B", "8f", 0.0001, 0.3313, 0.5311], ["S", "8f", 0.0735, 0.1498, 0.422], ["S", "8f", 0.1266, 0.4854, 0.0778], ["S", "8f", 0.1387, 0.2008, 0.8594], ["O", "8f", 0.025, 0.1325, 0.1337], ["O", "8f", 0.037, 0.2534, 0.88], ["O", "8f", 0.041, 0.4323, 0.5977], ["O", "8f", 0.0776, 0.3672, 0.0599], ["O", "8f", 0.0786, 0.275, 0.4692], ["O", "8f", 0.0936, 0.0721, 0.5223], ["O", "8f", 0.117, 0.1079, 0.7746], ["O", "8f", 0.1506, 0.1468, 0.3367], ["O", "8f", 0.176, 0.4816, 0.4721], ["O", "8f", 0.1842, 0.4765, 0.1887], ["O", "8f", 0.1819, 0.1602, 0.9744], ["O", "8f", 0.1987, 0.2918, 0.8093]], "relaxed_in": "r²SCAN", "starting_structure": "a calculated one from the Open Quantum Materials Database"}, "ground_state": {"method": "r²SCAN", "program": "dft", "energy_above_hull_meV_per_atom": 0, "magnetic_order": "none"}, "notes_on_the_results": {"notes": ["Every transition is moved up by 1.06 eV, which makes the least direct gap 6.17 eV, as in HSE06. That is also its band gap.", "The transition across r²SCAN's least direct gap, at the zone-boundary point k = (0.5, 0.5, 0), is weak: its Kane energy 2|p|²/m is 0.14 eV, as a mean over polarisations. The first transition at that point whose mean Kane energy is 1 eV or more lies 1.01 eV higher.", "Some polarisation reaches 1 per μm at 6.17 eV, and at 6.30 eV all of them do, a spread of 0.13 eV. The first polarisation lies along b and the last at 27° from a, 90° apart.", "Up to 13 eV, the mean ε₂, smoothed by 0.1 eV, has peaks of 1.8 at 7.4 eV, 2.1 at 8.6 eV, 2.1 at 9.2 eV and 3.5 at 12.2 eV.", "Spin–orbit coupling, which is left out, narrows the least direct gap by 1.21 eV, and may move the onsets by as much.", "The remaining notes are on the crystal's structure and ground state.", "The ground state's band edges weren't searched for again with spin–orbit coupling, so its gap with that may be too wide.", "Without spin–orbit coupling, a wide gap in r²SCAN of an oxide of Bi is typically within about 10% of the measured edge of absorption."]}, "run_times": {"this_property": ["HSE06 single point with band energies (68 atoms, 9 k-points, bands at 6 k-points): 48 s on 32 vCPUs (AMD EPYC).", "r²SCAN single point with independent-particle optics (68 atoms, 24 k-points, 12-point k-mesh for the optics, 408 bands, k·p interpolation between the k-points): 71 s on 16 vCPUs (AMD EPYC).", "r²SCAN single point with independent-particle optics (68 atoms, 24 k-points, 1 k-point for the optics, 123 empty bands): 65 s on 16 vCPUs (AMD EPYC).", "Together these used 62 vCPU-minutes."]}}